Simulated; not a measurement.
{"formula": "RuIn3", "space_group": "P4_2/mnm", "property": "sound speeds, the Debye temperature, and rough estimates of the thermal conductivity", "method": {"name": "Christoffel's equation for sound, starting from the crystal as relaxed in revTPSS", "program": "VASP 6.6.1", "run_in": "revTPSS", "by_quantity": ["Debye temperature, longitudinal speed of sound, transverse speed of sound: revTPSS, from the elastic constants"], "in_general": "The elastic constants, from strained cells in the ground state's own method, give the speeds and the Debye temperature. Cahill's model gives the conductivity of a glass, and Slack's formula a rough one for the crystal, with no scattering calculated and the anharmonicity guessed from Poisson's ratio. In our test on 51 measured crystals, with r²SCAN's elastic constants, Slack's was typically off by a factor of 2.6, either way. The ground state's own program gives the stresses. Our own scripts fit the elastic constants to them, and apply the published formulas."}, "values": {"longitudinal_sound_speed_of_a_polycrystal_in_km/s": 4.52, "shear_sound_speed_of_a_polycrystal_in_km/s": 2.56, "Debye_mean_of_the_sound_speeds_in_km/s": 2.82, "highest_sound_speed_in_any_direction_in_km/s": 4.76, "lowest_sound_speed_in_any_direction_in_km/s": 2.04, "acoustic_impedance_of_a_polycrystal_in_MRayl": 38.1, "Debye_temperature_from_the_elastic_constants_in_K": 300, "least_lattice_thermal_conductivity_at_300_K_by_Cahill's_model_in_W/(m_K)": 0.64, "lattice_thermal_conductivity_at_300_K_by_Slack's_formula_in_W/(m_K)": 5.7}, "structure": {"cell": {"a": 6.984, "c": 7.193}, "sites": [["Ru", "4f", 0.1526, 0.1526, 0], ["In", "4c", 0, 0.5, 0], ["In", "8j", 0.3435, 0.3435, 0.2619]], "relaxed_in": "revTPSS", "starting_structure": "a calculated one from the Materials Project"}, "notes_on_the_results": {"notes": ["Sound, from the elastic constants by VASP's revTPSS: in a polycrystal 4.52 km/s lengthwise and 2.56 in shear, from a bulk modulus of 98.7 GPa, a shear modulus of 55.1 GPa and a density of 8.43 g/cm³. Its acoustic impedance is 38.1 MRayl.", "The three waves' speeds in km/s are 4.54, 2.89 and 2.75 along a; 3.81, 2.89 and 2.89 along c. Over all directions they range from 2.04 to 4.76.", "Debye temperature: 300 K, from a mean speed of 2.82 km/s, which is over the single crystal's directions and weights the slowest waves most.", "Cahill's model gives 0.64 W/(m K) at 300 K for the conductivity that its lattice would have as a glass, which is roughly the least that it could have.", "Slack's formula gives 5.7 W/(m K) at 300 K, for 16 atoms in the primitive cell and a Grüneisen parameter of 1.57, which is only guessed from Poisson's ratio, 0.26. No scattering of phonons was calculated."]}, "run_times": {"this_calculation": ["The learned potential PET-OMat, finite-difference Hessian to precondition DFT's relaxation, 4 runs (16 atoms): 10 to 11 s each on 4 vCPUs (AMD EPYC), summing to 42 s.", "VASP, revTPSS relaxation in a fixed cell for the elastic constants, 4 runs (16 atoms, 648 k-points): from 53 min (3 steps) to 5.1 h (16 steps) on 32 vCPUs (AMD EPYC), summing to 8.6 h.", "Together these used 277 vCPU-hours."]}}